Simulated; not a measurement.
{"title": "Diffusion of H through V₂AlC, as an interstitial", "series": ["H in conducting carbides, between the sites", "Light impurities in V₂AlC, between the sites"], "method": "Plane-wave PAW DFT in VASP 6.6.1, in a neutral periodic cell of the ideal crystal, of fixed size, with no spin–orbit coupling. The supercells have no spin, though PBEsol tested the guest's main structures for a moment. The learned potentials PET-OMat-S 1.0 and PET-MAD-S 1.6 proposed structures and shaped the optimiser's steps, and give none of the values. r²SCAN relaxed them with quicker settings: a coarse 2×2×2 k-mesh, a smearing of 0.2 eV, a cutoff of 400 eV, and softer PAW datasets, some with fewer semicore shells. Those also gave the guest's force constants, by central differences with the host held still. Its final energies are single points at 500 eV, with the recommended or harder datasets, on a 5×5×5 mesh in the coarse mesh's density (Harris's energy), extrapolated from a smearing of 0.1 eV to none. For those each structure was given any symmetry that it had within 0.1 Å, and stretched to those datasets' lattice, which was relaxed at 800 eV. r²SCAN+rVV10, PBEsol and RPBE gave single points at those structures on the coarse mesh, stretched to each one's own lattice (for r²SCAN+rVV10 only to first order, by the pressure), and take r²SCAN's correction for the mesh and its force constants. Each relaxed its own gases and elements.", "search": "Between them the potentials found 16 forms and tried 90 paths. r²SCAN's runs on those that could matter numbered 10 for single points, 3 for relaxations and 3 for searches for saddles. Each new saddle that converged was followed down to its ends. Twenty random cases were searched again, harder and from another seed but with the same potentials. They gave no path that was over 0.02 eV (1%) lower. The guest may push out a host atom that stays near, but the crystal has no other defect. In a real film, grain boundaries are often much faster than the lattice.", "definitions": "A migration barrier is the highest saddle of the lowest path found on which the guest can travel without end in those directions, over its lowest form. Directions are on the conventional cell's three axes. The diffusivity is a lone interstitial's, from harmonic transition-state theory for each hop found, summed over the crystal's network of them. It counts only the guest's own vibrations, and leaves out the host's, tunnelling, recrossing, expansion, melting and changes of phase. The theory fails where a barrier is under a few kT, and an error of 0.1 eV is 0.75 decades at 400 °C. The activation energy and D₀ are those of the tangent to ln D against 1/kT. The permeability is the interstitials' steady flux times a film's thickness, with 1 bar of each named gas on one side and no guest on the other. It assumes a dilute solution, surfaces in equilibrium with the gases, and that no compound of the guest forms, so under a reactive gas it's only a coefficient, to be scaled down to the guest's real activity. A relaxation volume is the defect's swelling of the crystal at a fixed shape: the rise in the cell's pressure times its volume, over the bulk modulus for an even scaling of the perfect crystal. A free crystal's can differ much where the crystal is anisotropic or its atoms shift under pressure, and a small one even in sign. The strain energy is roughly what the even swelling would release, and hasn't been taken off.", "known_errors": "The main method was set against measurements of hydrogen in compounds: 1 of its activation energies was off by 22% (0.10 eV too high). That had too few cases for a verdict. Any other quantity here is unchecked. In tests, a still finer mesh moved barriers by up to 0.04 eV (3%) in eight cases, harder datasets at 600 eV by up to 0.01 eV (1%) in six, and a self-consistent density by as much in five. The fine mesh's own correction can be 0.2 eV (about 10%), so the path that the coarse one chose may not be quite the lowest. The cell's size wasn't tested. Relaxation volumes come from the coarse mesh, and were up to 12% off for five interstitials, and probably about 20% for copper's vacancy, though one doubtful test gave 50%. A hop that seemed to lie well under the highest had only one single point, which can miss its top.", "host": {"name": "V₂AlC", "structure": "layered MAX phase", "space_group": "P6_3/mmc (194)", "r²SCAN lattice constants, Å": [2.886, 2.886, 13.117], "r²SCAN bulk modulus, under a uniform stretch with no relaxation, GPa": 218, "supercell": "128 sites, about 12 Å or more from their images", "formation energy, eV per atom": {"r²SCAN": -0.61, "r²SCAN+rVV10": -0.61, "PBEsol": -0.58, "RPBE": -0.55}, "r²SCAN mean Bader charges, e": {"V": 1.0, "Al": -0.28, "C": -1.73}}, "traps": "In r²SCAN, the Al vacancy binds this guest by 1.09 eV. In r²SCAN, the C vacancy binds this guest by 1.21 eV. In r²SCAN, the V vacancy binds this guest by 0.64 eV. That vacancy isn't a plain one: with the guest a host atom takes another element's site. Such traps lower the effective diffusivity, but not the steady permeation by interstitials.", "values": {"migration barrier within the (0 0 1) plane, eV": {"static": {"r²SCAN": 0.4, "r²SCAN+rVV10": 0.42, "PBEsol": 0.43, "RPBE": 0.35}, "with zero-point energies": {"r²SCAN": 0.44, "r²SCAN+rVV10": 0.46, "PBEsol": 0.47, "RPBE": 0.4}}, "migration barrier in all three dimensions, eV": {"static": {"r²SCAN": 2.19, "r²SCAN+rVV10": 2.21, "PBEsol": 2.16, "RPBE": 2.03}, "with zero-point energies": {"r²SCAN": 2.28, "r²SCAN+rVV10": 2.31, "PBEsol": 2.25, "RPBE": 2.13}}, "agreement": "r²SCAN, r²SCAN+rVV10, PBEsol and RPBE put the lowest static barrier from 0.35 to 0.43 eV, a spread of 20% of r²SCAN's value.", "diffusivity in the fastest direction": {"direction, in r²SCAN at 400 °C": "within the (0 0 1) plane", "log₁₀ D, with D in m²/s": {"100 °C": {"r²SCAN": -12.5, "r²SCAN+rVV10": -12.8, "PBEsol": -12.9, "RPBE": -11.9}, "400 °C": {"r²SCAN": -9.8, "r²SCAN+rVV10": -9.9, "PBEsol": -10.0, "RPBE": -9.4}, "800 °C": {"r²SCAN": -8.5, "r²SCAN+rVV10": -8.6, "PBEsol": -8.6, "RPBE": -8.3}}, "activation energy at 400 °C, eV": {"r²SCAN": 0.46, "r²SCAN+rVV10": 0.48, "PBEsol": 0.49, "RPBE": 0.41}, "log₁₀ D₀ at 400 °C, with D₀ in m²/s": {"r²SCAN": -6.3, "r²SCAN+rVV10": -6.3, "PBEsol": -6.3, "RPBE": -6.3}}, "diffusivity in the slowest direction": {"direction, in r²SCAN at 400 °C": "along [0 0 1]", "log₁₀ D, with D in m²/s": {"100 °C": {"r²SCAN": -35.8, "r²SCAN+rVV10": -36.2, "PBEsol": -35.4, "RPBE": -33.8}, "400 °C": {"r²SCAN": -22.0, "r²SCAN+rVV10": -22.2, "PBEsol": -21.8, "RPBE": -20.9}, "800 °C": {"r²SCAN": -15.7, "r²SCAN+rVV10": -15.8, "PBEsol": -15.5, "RPBE": -15.0}}, "activation energy at 400 °C, eV": {"r²SCAN": 2.28, "r²SCAN+rVV10": 2.31, "PBEsol": 2.25, "RPBE": 2.13}, "log₁₀ D₀ at 400 °C, with D₀ in m²/s": {"r²SCAN": -5.0, "r²SCAN+rVV10": -5.0, "PBEsol": -4.9, "RPBE": -5.0}}, "r²SCAN's diffusivity of deuterium over that of H": {"100 °C": 1.29, "400 °C": 0.91, "800 °C": 0.79}, "log₁₀ of the permeability in the fastest direction, in atoms m⁻¹ s⁻¹": {"under H₂": {"100 °C": {"r²SCAN": 9.0, "r²SCAN+rVV10": 9.4, "PBEsol": 11.3, "RPBE": 7.6}, "400 °C": {"r²SCAN": 13.4, "r²SCAN+rVV10": 13.7, "PBEsol": 14.7, "RPBE": 12.6}, "800 °C": {"r²SCAN": 15.5, "r²SCAN+rVV10": 15.7, "PBEsol": 16.3, "RPBE": 15.0}}}}, "the lowest form, in r²SCAN": {"form": "The guest lies 1.95 Å from the nearest site, which is one of V.", "guest's nearest atoms' distances, Å": {"V": [1.93, 1.93, 1.93], "Al": [2.1, 2.1, 2.1], "C": [2.21]}, "guest's Bader charge, e": -0.81, "guest's Bader volume, Å³": 5.6, "quanta of the guest's vibrations, meV": [101, 101, 144], "relaxation volume, Å³": 0.6, "strain energy of the fixed cell, eV": 0.0, "atoms around the guest (x y z from it, Å)": "V 1.43 0.82 -1.00; V -1.43 0.82 -1.00; V 0.00 -1.65 -1.00; Al 0.00 1.74 1.17; Al 1.50 -0.87 1.17; Al -1.50 -0.87 1.17; C 0.00 0.00 -2.21; V 0.00 3.33 -1.01; V 2.89 -1.67 -1.01; V -2.89 -1.67 -1.01"}, "the highest saddle for travel within the (0 0 1) plane, in r²SCAN": {"on a hop in which": "the guest moves 1.71 Å", "form": "The guest lies 1.46 Å from the nearest site, which is one of Al.", "guest's nearest atoms' distances, Å": {"Al": [1.65], "V": [1.71, 1.71]}, "guest's Bader charge, e": -0.87, "guest's Bader volume, Å³": 5.8, "quanta of the guest's vibrations across the path, meV": [212, 227], "relaxation volume, Å³": 2.3, "strain energy of the fixed cell, eV": 0.0, "atoms around the guest (x y z from it, Å)": "Al 0.00 0.78 -1.45; V 1.46 -0.18 0.87; V -1.46 -0.18 0.87; C 0.00 -1.02 2.01; V 0.00 2.34 0.86; Al 1.46 -1.85 -1.31; Al -1.46 -1.85 -1.31; V 0.00 -2.69 0.87; C 1.44 1.50 1.98; C -1.44 1.50 1.98; V 0.00 0.66 3.12; Al 2.89 0.66 -1.30; Al -2.89 0.66 -1.30"}, "the highest saddle for travel in all three dimensions, in r²SCAN": {"on a hop in which": "the guest moves 3.88 Å", "form": "The guest lies 1.09 Å from the nearest site, which is one of C.", "guest's nearest atoms' distances, Å": {"C": [1.16]}, "guest's Bader charge, e": -0.13, "guest's Bader volume, Å³": 2.1, "quanta of the guest's vibrations across the path, meV": [244, 288], "relaxation volume, Å³": 2.8, "strain energy of the fixed cell, eV": 0.0, "atoms around the guest (x y z from it, Å)": "C 0.58 1.01 0.00; V -1.00 0.12 1.25; V 0.61 -0.81 -1.25; C -0.90 -1.56 0.00; V 2.01 0.11 1.13; V -0.92 1.80 -1.13; C 2.00 -1.56 -0.01; C -2.35 0.95 0.01; V 0.55 -2.39 1.12; V -2.34 -0.72 -1.12; V 0.54 2.62 1.14; V 2.00 1.78 -1.14; Al 0.55 -0.72 3.28; Al -0.90 0.11 -3.28"}, "path": {"about": "These hops can be repeated without end, with any steps between forms that differ by under 0.35 Å, which are taken to have no barrier and aren't listed. Energies here are r²SCAN's with the quicker settings, which can be 0.1 eV or more off, over form A, which is the lowest. A form with no energy wasn't fully relaxed in DFT, and its shape may be a learned potential's.", "forms": {"A": {"energy, eV": 0.0, "form": "The guest lies 1.95 Å from the nearest site, which is one of V.", "guest's nearest atoms' distances, Å": {"V": [1.93, 1.93, 1.93], "Al": [2.1, 2.1, 2.1], "C": [2.21]}}, "B": {"energy, eV": 0.07, "form": "The guest lies 1.53 Å from the nearest site, which is one of Al.", "guest's nearest atoms' distances, Å": {"Al": [1.68], "V": [1.8, 1.8, 1.8]}}}, "hops": [{"from": "A", "to": "B", "in which": "the guest moves 1.71 Å", "top, eV": 0.4}, {"from": "B", "to": "A", "in which": "the guest moves 1.71 Å", "top, eV": 0.4}]}, "run_times": ["a perfect crystal, relaxed in r²SCAN in VASP, 5 runs (1 to 8 atoms): 50 to 618 s each on 32 vCPUs (AMD EPYC, Intel Xeon).", "a perfect crystal, relaxed in PBEsol in VASP, 4 runs (1 to 8 atoms): 27 to 374 s each on 32 vCPUs (AMD EPYC).", "a perfect crystal, relaxed in RPBE in VASP, 4 runs (1 to 8 atoms): 27 to 439 s each on 32 vCPUs (AMD EPYC, Intel Xeon).", "a perfect crystal, relaxed in r²SCAN+rVV10 in VASP, 4 runs (1 to 8 atoms): 52 to 919 s each on 32 vCPUs (AMD EPYC).", "a reference gas, relaxed in r²SCAN in VASP, with its vibrations (2 atoms): 197 s on 16 vCPUs (AMD EPYC).", "a reference gas, relaxed in PBEsol in VASP, with its vibrations (2 atoms): 195 s on 16 vCPUs (AMD EPYC).", "a reference gas, relaxed in RPBE in VASP, with its vibrations (2 atoms): 90 s on 16 vCPUs (AMD EPYC).", "a reference gas, relaxed in r²SCAN+rVV10 in VASP, with its vibrations (2 atoms): 550 s on 16 vCPUs (AMD EPYC).", "single points in r²SCAN and r²SCAN+rVV10 in VASP, with Bader charges by critic2, and r²SCAN's levels on the fine mesh, 6 runs (128 to 129 atoms): 2,729 to 7,667 s each on 32 vCPUs (AMD EPYC, Intel Xeon).", "a PBEsol single point in VASP, on the coarse mesh, 6 runs (128 to 129 atoms): 748 to 1,202 s each on 16 vCPUs (AMD EPYC, Intel Xeon).", "a RPBE single point in VASP, on the coarse mesh, 6 runs (128 to 129 atoms): 985 to 1,458 s each on 16 vCPUs (AMD EPYC, Intel Xeon).", "a search for forms and paths with the learned potential PET-OMat-S 1.0, which only proposes structures (129 atoms): 1,226 s on 8 vCPUs (AMD EPYC).", "a search for forms and paths with the learned potential PET-MAD-S 1.6, which only proposes structures (129 atoms): 948 s on 8 vCPUs (AMD EPYC).", "the choice of the next runs, with any further paths from the learned potential PET-OMat-S 1.0, 4 runs: 2 to 3 s each on 4 vCPUs (AMD EPYC, Intel Xeon).", "a r²SCAN single point in VASP, to screen a proposed structure, 10 runs (129 atoms): 816 to 1,829 s each on 16 vCPUs (AMD EPYC).", "a r²SCAN relaxation in VASP, with the guest's force constants, 3 runs (129 atoms): 2,193 to 2,999 s each on 32 vCPUs (AMD EPYC).", "a r²SCAN search for a saddle in VASP, with the guest's force constants and a descent to its ends, 3 runs (129 atoms): 2,411 to 9,790 s each on 32 vCPUs (AMD EPYC).", "PBEsol single points in VASP, with and without spin, 2 runs (129 atoms): 1,973 to 3,096 s each on 16 vCPUs (AMD EPYC)."]}